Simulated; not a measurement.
{"formula": "C7H11NNiO8", "space_group": "P-1", "property": "relaxed structure and formation energy", "method": {"name": "r²SCAN+U+rVV10 (U = 2.4 eV on Ni)", "program": "dft", "known_error": "On molecular and organic crystals with hydrogen in our tests, none with a Hubbard U, it put 14 formation energies 0.1 eV per atom below their measured enthalpies, and made volumes 5% too small, on average. Its competing phases and elements may have used any of our builds. Put on one zero, their energies agreed within 0.13 meV per atom in nine of ten, but about one magnetic run in fifty ended in another state."}, "notes": ["The hull is built from a list of measured and predicted phases of these elements, in the same method. Most of those were relaxed by a learned potential and then loosely by DFT, which in a few left the potential's cell as it was.", "The energies of the metals with a U, and of O₂, F₂ and Cl₂, each have a shift that is fitted to measured formation enthalpies.", "The formation energy leaves out zero-point energy, which matters with so much hydrogen.", "An organic compound can lie far above the hull and still keep, since its bonds change only over high barriers.", "The groups are judged by their atoms' distances, and leave out bonds to metals.", "A label such as H1 counts that element's sites, in the structure's order.", "The formation energy is relative to N₂ molecules, H₂ molecules, Ni's fitted energy, graphite and O₂'s fitted energy.", "Our list of phases has no other structure of this formula, so none was compared.", "In our tests on oxides of divalent Mn or Ni, the gap in r²SCAN with a U was mostly too narrow, by up to 1.8 eV.", "r²SCAN+U+rVV10 can choose the wrong magnetic order, or give one to a crystal that really has none."], "caution": "Some of these results are doubtful; see the notes after them.", "values": {"formation_energy_eV_per_atom": -0.771, "energy_above_hull_meV_per_atom": 109, "band_gap_eV": 2.66, "gap_is_direct": false, "least_direct_gap_eV": 2.69, "density_g_per_cm3": 1.98, "volume_Å3_per_atom": 8.87, "magnetic_order": "ferromagnetic", "kind_of_order_is_decided_in_this_method": false, "net_moment_μB_per_formula_unit": 2.0, "covalent_groups_of_non_metals_per_formula_unit": {"C7H3NO4": 1, "H2O": 4}, "dimensions_of_bonding": 1, "is_polar": false, "nearest_neighbours_Å": {"H–O": 0.97, "H–C": 1.08, "C–O": 1.24, "N–C": 1.33, "C–C": 1.39, "Ni–O": 2.04, "N–Ni": 2.05}, "neighbours": {"N": "2 C at 1.33 and 1.34 Å (119° apart) and 1 Ni at 2.05 Å", "H1, H5 and H7": "1 O at 0.98 Å, facing 1 O at 1.75 to 1.86 Å (O–H···O 153 to 176°)", "H2, H3, H8 and H11": "1 O at 0.98 to 1.00 Å, facing 1 O at 1.59 to 1.74 Å (O–H···O 166 to 177°)", "H4, H6 and H10": "1 C at 1.08 Å", "H9": "1 O at 0.97 Å, facing 1 O at 2.30 Å (O–H···O 113°)", "Ni1": "2 N at 2.05 Å and 4 O (2 at 2.05 and 2 at 2.10 Å) [NiN₂O₄ octahedron, angles 81 to 99°]", "Ni2": "6 O (2 at 2.04, 2 at 2.07 and 2 at 2.08 Å) [NiO₆ octahedron, angles 81 to 99°]", "C1": "3 C (2 at 1.39 and 1 at 1.51 Å)", "C2 and C7": "2 O at 1.24 to 1.27 Å (125 to 127° apart) and 1 C at 1.50 to 1.51 Å", "C3 and C6": "1 H at 1.08 Å and 2 C at 1.39 Å (C–C–C 119°)", "C4": "1 H at 1.08 Å, 1 N at 1.33 Å and 1 C at 1.39 Å (N–C–C 122°)", "C5": "1 N at 1.34 Å and 2 C at 1.39 and 1.50 Å", "O1 and O8": "1 C at 1.24 to 1.26 Å", "O2": "2 H at 0.97 and 0.98 Å (105° apart)", "O3, O4 and O5": "2 H at 0.98 to 1.00 Å (104 to 108° apart) and 1 Ni at 2.04 to 2.10 Å", "O6 and O7": "1 C at 1.25 to 1.27 Å and 1 Ni at 2.05 to 2.08 Å (C–O–Ni 114 to 138°)"}, "lowest_mixture_of_other_formulas": [{"formula": "H2O", "space_group": "R-3", "share_of_atoms": 0.321, "formation_energy_eV_per_atom": -1.085, "structure_is_from": "the Materials Project"}, {"formula": "(NH4)2CO3·H2O", "space_group": "Pnma", "share_of_atoms": 0.304, "formation_energy_eV_per_atom": -0.868, "structure_is_from": "OQMD"}, {"formula": "C", "share_of_atoms": 0.196}, {"formula": "NiCO3", "space_group": "R-3c", "share_of_atoms": 0.179, "formation_energy_eV_per_atom": -1.495, "structure_is_from": "the Materials Project"}], "energy_above_that_mixture_meV_per_atom": 109}, "structure": {"cell": {"a": 5.2, "b": 7.951, "c": 12.726, "alpha": 100.19, "beta": 94.93, "gamma": 104.5}, "sites": [["N", "2i", 0.0109, 0.2454, 0.0863], ["H", "2i", 0.1054, 0.1433, 0.4376], ["H", "2i", 0.1847, 0.1348, 0.8365], ["H", "2i", 0.1829, 0.0392, 0.6447], ["H", "2i", 0.2549, 0.4094, 0.8796], ["H", "2i", 0.3229, 0.6004, 0.6242], ["H", "2i", 0.2993, 0.7001, 1.0011], ["H", "2i", 0.3285, 0.2941, 0.5107], ["H", "2i", 0.3145, 0.8854, 0.6636], ["H", "2i", 0.207, 0.5602, 0.5039], ["H", "2i", 0.393, 0.4993, 0.3136], ["H", "2i", 0.4102, 0.0597, 0.8887], ["Ni", "1a", 0, 0, 0], ["Ni", "1f", 0.5, 0, 0.5], ["C", "2i", 0.0736, 0.5671, 0.2271], ["C", "2i", 0.1053, 0.7403, 0.3051], ["C", "2i", 0.1218, 0.4893, 0.8627], ["C", "2i", 0.1468, 0.6509, 0.9311], ["C", "2i", 0.2016, 0.2994, 0.1725], ["C", "2i", 0.2389, 0.4588, 0.2445], ["C", "2i", 0.3753, 0.177, 0.1848], ["O", "2i", 0.0481, 0.1677, 0.7179], ["O", "2i", 0.2391, 0.5031, 0.563], ["O", "2i", 0.2714, 0.1211, 0.9053], ["O", "2i", 0.2395, 0.9368, 0.6066], ["O", "2i", 0.2989, 0.1797, 0.4615], ["O", "2i", 0.2812, 0.7774, 0.3857], ["O", "2i", 0.3174, 0.0311, 0.1161], ["O", "2i", 0.4315, 0.7738, 0.7418]], "relaxed_in": "r²SCAN+U+rVV10 (U = 2.4 eV on Ni)", "before_relaxation": {"source": "a measured one from the Crystallography Open Database", "space_group": "P-1", "cell": {"a": 5.212, "b": 8.4, "c": 13.107, "alpha": 105.13, "beta": 95.95, "gamma": 101.58}, "sites": [["N", "2i", 0.0028, 0.2439, 0.0866], ["H", "2i", 0.1172, 0.131, 0.4411], ["H", "2i", 0.1818, 0.1136, 0.8489], ["H", "2i", 0.2173, 0.0225, 0.6464], ["H", "2i", 0.2405, 0.428, 0.8808], ["H", "2i", 0.2842, 0.5857, 0.6023], ["H", "2i", 0.2874, 0.6963, 0.9915], ["H", "2i", 0.3175, 0.2611, 0.509], ["H", "2i", 0.3297, 0.8958, 0.6529], ["H", "2i", 0.342, 0.5262, 0.5066], ["H", "2i", 0.3722, 0.5048, 0.3018], ["H", "2i", 0.3732, 0.0544, 0.894], ["Ni", "1a", 0, 0, 0], ["Ni", "1f", 0.5, 0, 0.5], ["C", "2i", 0.0701, 0.5695, 0.2235], ["C", "2i", 0.1051, 0.7462, 0.3008], ["C", "2i", 0.1267, 0.4941, 0.8655], ["C", "2i", 0.1542, 0.6556, 0.9317], ["C", "2i", 0.1973, 0.3048, 0.1733], ["C", "2i", 0.2366, 0.4659, 0.2429], ["C", "2i", 0.3721, 0.1862, 0.187], ["O", "2i", 0.0387, 0.1638, 0.7244], ["O", "2i", 0.2513, 0.4968, 0.5507], ["O", "2i", 0.252, 0.1049, 0.9072], ["O", "2i", 0.2708, 0.9432, 0.6094], ["O", "2i", 0.275, 0.1616, 0.4722], ["O", "2i", 0.2774, 0.7857, 0.3825], ["O", "2i", 0.3215, 0.0429, 0.1169], ["O", "2i", 0.4414, 0.7652, 0.7359]]}}, "measured": ["Measured at 298 K: a = 5.212 Å, b = 8.400 Å, c = 13.107 Å, α = 105.13°, β = 95.95° and γ = 101.58° (Liu and Jhang, Acta Crystallographica E, 2007; COD 2214005). The relaxed volume is 7.2% smaller. In the measured cell, the relaxed fractional coordinates put every atom but H within 0.26 Å of its measured place, and every H within 0.82 Å. A measured place of H is often rough, above all where it was found with X-rays, which hardly see H and put it too near the atom that it is bonded to."], "notes_on_the_results": {"notes": ["DFT reaches this structure both by itself and after a learned potential has taken the relaxation's first steps. No distortion of lower symmetry was looked for, except any that an order of spins or orbitals brings, so the crystal may be unstable against one.", "Another state ties with parallel spins, which are shown by convention.", "The lowest orders that were compared lie within 1 meV per magnetic atom of each other, so in this method the crystal would order only below about 10 K, if at all, unless other pairs of spins couple more strongly.", "Its volume ends 7% smaller than in the measured structure from which it began. The calculation leaves out thermal and zero-point expansion.", "The strongest bonds, judged by their lengths, form chains and separate H₂O groups, and the shortest contact between those is H–O at 1.59 Å. That joins two of one kind of part, and not parts of different kinds. Between atoms other than H it is O–O at 2.57 Å.", "The magnetic order is undecided, since the lowest states are too close to rank with confidence.", "Occupations of the d shells' natural orbitals, out of 1 for each spin, with U = 2.4 eV on Ni: Ni1, majority 1.00 × 3, 0.99 × 2 and minority 1.00, 0.99 × 2, 0.17, 0.13; Ni2, majority 1.00 × 4, 0.99 and minority 1.00 × 2, 0.99, 0.13, 0.11.", "The band gap is indirect, from the zone-boundary point k = (0.5, 0, −0.5) to the zone-boundary point k = (−0.5, 0.5, 0.5). Both edges of the gap belong to the majority spin. The least direct gap within one spin lies at the zone-boundary point k = (−0.5, 0.5, 0.5). Here k is in the reciprocal axes of the conventional cell."]}, "run_times": {"relaxation_and_ground_state": ["The learned potential PET-OMat, first guess at the structure, which DFT may not use (56 atoms): 22 s on 4 vCPUs (AMD EPYC).", "r²SCAN+U+rVV10 single point, 28 runs: from 7 s (56 atoms, 18 k-points, spin-polarised, light settings) to 65 s (112 atoms, 24 k-points, spin-polarised, light settings) on 16 vCPUs, summing to 9.1 min.", "r²SCAN+U+rVV10 relaxation, 10 runs (spin-polarised): from 10 s (56 atoms, 18 k-points, 2 steps) to 3.9 min (112 atoms, 12 k-points, 14 steps) on 16 vCPUs, summing to 11 min.", "r²SCAN+U+rVV10 single point with band energies, 3 runs (56 atoms, 96 k-points, spin-polarised): from 42 s (bands at 51 k-points) to 2.2 min (bands at 115 k-points) on 16 vCPUs, summing to 4.0 min.", "Together these used 6.6 vCPU-hours."]}}